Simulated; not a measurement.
{"what": "the Cl 2p, Hf 4f and Se 3d XPS lines at a defect", "defect": "a dangling bond on O, backed by two Hf", "passivant": "Cl in place of the O", "place": "1.1 Å into the amorphous HfO₂ from interface 1, monolayer WSe₂ under amorphous HfO₂", "stack": "amorphous HfO₂ on monolayer WSe₂", "series": ["XPS lines: Cl in place of the O on the dangling bonds in a stack of amorphous HfO₂ on monolayer WSe₂"], "model": "The clean cell has 210 atoms and is 13.2 × 11.4 Å in the plane. It repeats 6 Å of monolayer WSe₂ and 14 Å of amorphous HfO₂, with no vacuum. The periodic stack alternates unstrained monolayer WSe₂ with amorphous HfO₂, whose outermost O atoms are 12 Å apart, across van der Waals gaps. Two Se atoms have weak bonds, of 3.2 and 3.3 Å, to exposed Hf. The oxide's faces have 2.7 hydroxyl groups per nm². The oxide was melted and quenched alone, between flat walls, on the learned potential NEP89, and then annealed on the learned potential PET-MAD, while a restraint kept the film from polarising along the normal. This one was chosen from 8 that r²SCAN+rVV10 relaxed, by their energies, gaps, built-in fields and odd coordinations. r²SCAN+rVV10 aged it by keeping whichever of 126 local disturbances lowered it, and relaxed its atoms and its period. It is one model of many possible local structures.", "method": "XPS binding energies by ΔSCF in VASP 6.6.1, with plane waves to 420 eV and PAW potentials, in the screened hybrid HSE06, the meta-GGA r²SCAN and the GGA PBEsol, each self-consistent. A binding energy is the total energy with one core electron taken from one atom, less the ground state's, with the atoms held. The valence electrons relax about the hole. The hole is spherical and has no spin, and the other core electrons are frozen, so there are no multiplets, spin–orbit splittings, satellites or widths. The structures were relaxed beforehand in our DFT code's HSE06 with D3(BJ). The runs have the one k-point (¼, ¼, ¼). The electron leaves the cell, and the hole's periodic images are removed by this study's own solution of Komsa and Pasquarello's model, with the layers' calculated optical permittivities. That leaves a lone hole at its nearest interface, with the thick layer on each side going on for ever, and with any layer of under 8.5 Å between them as it is. No layer has free carriers. That model has 0.9 Å of vacuum on each side of the monolayer, which best fitted the calculated potential about holes in such stacks. The defect has the lowest form that a search found near its site, from starts that were built by rule or proposed by learned potentials. It's named as it was built, and its bonds show what it became. Only a few of the added and near atoms have a hole. Most near ones were picked for a bond to an added atom or for the largest change of their potential in our DFT code, so they aren't typical. Each charge has the spin that a search for lower electronic states found in our DFT code, and keeps it with the hole. Of the charges that stayed at the defect, those given are up to three that HSE06 has lowest as the Fermi level crosses the gap of monolayer WSe₂, with the one at its top, and the neutral one of a bare O vacancy. None under −4 was tried, and those over +4 only for some impurities and added protons. The defect's own images are removed by that model too, with static permittivities, and its cell is lined up with the clean stack at the far atoms. The PAW files are Cl_GW, H, Hf_sv_GW, O, Se_GW and W_sv_GW. VASP's warning from BRMIX comes once, as a charged cell's run starts from neutral atoms' densities, and is harmless there. Where mixing didn't settle, a run went on by direct minimisation, and any error from FEXCP is that first try's.", "known_errors": "Against measurements, this study's HSE06 values (r²SCAN's at metals) were off on average by 0.32 eV (28.4%) in 55 shifts of atoms at interfaces or defects (with the right sign in 50 of the 51 of 0.3 eV or more), 0.33 eV (12.1%) in 16 shifts between layers (with the right sign in 16 of the 16 of 0.3 eV or more) and 0.42 eV (42% of a typical shift of 1 eV) in 38 lines counted from another element's or from a metal's Fermi level. Our marks are 25% with nine right signs in ten for each of the first two groups, and 0.5 eV for the third. By those, the first misses. Without GeO₂'s values, whose miss led us to change Ge's PAW file, the first group was 0.29 eV (26.6%) off, and the first misses. 49 more measured values have no calculated one. A measured peak's assignment to a bonding is itself often inferred, and some were measured on another shell, as Ga's and Ge's 3d. As a test of the frozen core, HSE06's shifts between gas molecules were set against all-electron ΔSCF in PySCF: Cl 2p was, on average over 2 shifts, 0.04 eV (4%) too large; Hf 4f was, on average over 3 shifts, 0.29 eV (21%) too large; Se 3d was, in one shift, 0.06 eV (2%) too small. In r²SCAN, a cell of twice the area moved six shifts in three clean stacks by up to 0.04 eV (4% of a shift of 1 eV), and a 4 × 4 mesh of k-points by up to 0.01. A shift between two layers includes this model's interface dipole. Its error can only be judged from the band offsets, which have the functional's own error too. Over this study's defects the size checks average 0.02, 0.03 and 0.07 eV at charges 0, ±1 and ±2 (about 9, 3 and 6% of the initial-state changes), though far-reaching forms have none. At ±3 and ±4, where few have one, the correction for the defect's images averages 0.4 eV (25%). No higher charge has one, so those are the least sure. ", "conventions": "A shift is positive where the binding energy is higher, and counts from a layer's mean line in the clean stack: Hf 4f from that of the amorphous HfO₂ and Se 3d from that of the monolayer WSe₂. A mean line is that of the layer's regular inner atoms, with their mean initial state and the mean screening of up to three of them. A shift's initial-state part is that of the core's Kohn–Sham level in the ground state, and its final-state part is the rest, which comes from how the hole is screened. Each binding energy is calculated as a difference from the same line in a gas, and put on an absolute scale by the measured Cl 2p₃/₂ at 207.22 eV in HCl (as given in Jolly, Lawrence Berkeley Laboratory report LBL-2565, 1974, on an old scale that is probably about 0.2 eV low). A shift uses no measured value. The valence edge of monolayer WSe₂ is the lone sheet's, at the layer's middle in the clean stack, in each functional's own bands, and a crystal's includes spin–orbit coupling. Its distance from this cell's last filled level is our DFT code's, with r²SCAN's for PBEsol. A measurement from the Fermi level is higher by that level's height over the edge. An IAO charge is an atom's charge in our DFT code's intrinsic atomic orbitals, in HSE06, without the hole. Atoms keep their numbers in the clean stack. A depth counts from the plane that divides two layers, which an interface's own atoms can lie on either side of. Interface 1 is monolayer WSe₂ under amorphous HfO₂. Interface 2 is monolayer WSe₂ over amorphous HfO₂. Added atoms follow the last. A change is an atom's binding energy with the defect, less its own in the clean stack. Places in Å count from the defect's centre, with z across the layers.", "mean_lines_of_the_clean_stack": [{"line": "Se 3d", "layer": "monolayer WSe₂", "inner_atoms": 30, "of_which_a_hole_counts_in_the_mean": 1, "shift_eV": "the zero", "Se 3d binding energy from the valence edge of monolayer WSe₂, less that of gaseous H₂Se from the vacuum, eV": {"HSE06": -8.44, "r²SCAN": -8.36, "PBEsol": -8.11}, "standard_deviation_of_their_initial_state_shifts_in_PBEsol_eV": 0.1, "slope_of_the_layer's_initial_state_shifts_along_z_in_PBEsol_eV_per_nm": 0.05, "part of the line that is screening by the other layers, in the continuum model, eV": 0.13}, {"line": "Hf 4f", "layer": "amorphous HfO₂", "inner_atoms": 29, "of_which_a_hole_counts_in_the_mean": 3, "shift_eV": "the zero", "Hf 4f binding energy from the valence edge of monolayer WSe₂, less that of gaseous HfF₄ from the vacuum, eV": {"HSE06": -9.31, "r²SCAN": -9.08, "PBEsol": -8.93}, "standard_deviation_of_their_initial_state_shifts_in_PBEsol_eV": 0.28, "slope_of_the_layer's_initial_state_shifts_along_z_in_PBEsol_eV_per_nm": -0.06, "part of the line that is screening by the other layers, in the continuum model, eV": 0.0}], "the_same_atoms_in_the_clean_stack": [{"atom": "Hf63", "place": "2.2 Å into the amorphous HfO₂ from interface 1", "bonds_angstrom": {"O150": 1.992, "O143": 2.079, "O188": 2.136, "O194": 2.197, "O136": 2.207, "O101": 2.229, "O165": 2.26}, "iao_charge": 1.57, "Hf 4f shift, eV": {"HSE06": 0.06, "r²SCAN": 0.06, "PBEsol": 0.06}, "parts_of_PBEsol's_shift_eV": {"initial_state": 0.1, "final_state": -0.04}}, {"atom": "Hf86", "place": "2.6 Å into the amorphous HfO₂ from interface 1", "bonds_angstrom": {"O106": 2.036, "O122": 2.083, "O165": 2.084, "O194": 2.124, "O162": 2.259, "O140": 2.264, "O175": 2.402}, "iao_charge": 1.58, "Hf 4f shift, eV": {"HSE06": 0.16, "r²SCAN": 0.14, "PBEsol": 0.13}, "parts_of_PBEsol's_shift_eV": {"initial_state": 0.17, "final_state": -0.04}}, {"atom": "Se13", "place": "1.6 Å into the monolayer WSe₂ from interface 1", "bonds_angstrom": {"W12": 2.51, "W26": 2.515, "W23": 2.522}, "bond_angles_degrees": [82, 82, 83], "iao_charge": -0.15, "Se 3d shift, eV": {"HSE06": 0.01, "r²SCAN": 0.01, "PBEsol": 0.01}, "parts_of_PBEsol's_shift_eV": {"initial_state": 0.01, "final_state": 0.0}}], "with_the_defect": [{"charge": "0", "net_spin_moment_mu_B": 0, "Fermi levels at which our DFT code's HSE06 has it lowest of the charges that stayed at the defect, in eV over the valence edge of monolayer WSe₂ where that layer comes nearest, in a gap of 1.75 eV": [0.0, 1.75], "place": "0.9 Å into the amorphous HfO₂ from interface 1", "new_bonds_angstrom": {"Hf63–Cl211": 2.64, "Hf64–O194": 2.65, "Hf86–Cl211": 2.47}, "broken_bonds_angstrom": {"Hf80–O194": 3.11}, "atoms_with_a_hole": [{"atom": "Cl211", "which": "added", "place": "0.9 Å into the amorphous HfO₂ from interface 1", "bonds_angstrom": {"Hf86": 2.473, "Hf63": 2.64}, "bond_angles_degrees": [92], "iao_charge": -0.31, "Cl 2p₃/₂ binding energy from the valence edge of monolayer WSe₂, eV": {"HSE06": 198.04, "r²SCAN": 198.19, "PBEsol": 198.4}}, {"atom": "Hf63", "which": "bonded to the added Cl", "place": "2.3 Å into the amorphous HfO₂ from interface 1", "bonds_angstrom": {"O150": 1.987, "O143": 2.071, "O188": 2.137, "O136": 2.153, "O101": 2.192, "O194": 2.212, "Cl211": 2.64}, "iao_charge": 1.49, "Hf 4f shift, eV": {"HSE06": -0.1, "r²SCAN": -0.09, "PBEsol": -0.1}, "parts_of_PBEsol's_shift_eV": {"initial_state": 0.01, "final_state": -0.11}, "change_eV": {"HSE06": -0.16, "r²SCAN": -0.15, "PBEsol": -0.15}, "parts_of_PBEsol's_change_eV": {"initial_state": -0.09, "final_state": -0.06}}, {"atom": "Hf86", "which": "bonded to the added Cl", "place": "2.7 Å into the amorphous HfO₂ from interface 1", "bonds_angstrom": {"O106": 2.059, "O122": 2.075, "O194": 2.106, "O140": 2.192, "O162": 2.274, "O175": 2.286, "Cl211": 2.473}, "iao_charge": 1.49, "Hf 4f shift, eV": {"HSE06": 0.04, "r²SCAN": 0.04, "PBEsol": 0.02}, "parts_of_PBEsol's_shift_eV": {"initial_state": 0.16, "final_state": -0.14}, "change_eV": {"HSE06": -0.11, "r²SCAN": -0.11, "PBEsol": -0.11}, "parts_of_PBEsol's_change_eV": {"initial_state": -0.01, "final_state": -0.1}}, {"atom": "Se13", "which": "3.0 Å from the defect's centre", "place": "1.7 Å into the monolayer WSe₂ from interface 1", "bonds_angstrom": {"W12": 2.49, "W26": 2.497, "W23": 2.517}, "bond_angles_degrees": [82, 83, 84], "iao_charge": -0.1, "Se 3d shift, eV": {"HSE06": -0.17, "r²SCAN": -0.17, "PBEsol": -0.16}, "parts_of_PBEsol's_shift_eV": {"initial_state": -0.16, "final_state": 0.0}, "change_eV": {"HSE06": -0.18, "r²SCAN": -0.17, "PBEsol": -0.17}, "parts_of_PBEsol's_change_eV": {"initial_state": -0.17, "final_state": 0.0}}], "near_atoms_angstrom": {"Cl211": [0.0, 0.0, 0.0], "Hf86": [-0.35, 1.62, 1.83], "Hf63": [1.73, -1.37, 1.44], "H204": [2.63, 0.48, -0.35], "O143": [-0.12, -2.16, 1.9], "O194": [1.06, 0.32, 2.69], "O188": [2.87, 0.2, 0.54], "Se13": [-1.41, 0.45, -2.56], "O106": [-2.33, 1.71, 1.27], "Se24": [1.96, 0.45, -2.6], "O150": [2.13, -2.57, -0.09], "Se10": [0.29, -2.41, -2.51], "O122": [-0.58, 3.45, 0.87], "O175": [-1.45, 0.25, 3.3], "O162": [1.67, 2.66, 1.89], "O186": [-3.48, -0.91, 1.15], "Se27": [0.3, 3.28, -2.51]}, "PBEsol's initial-state changes of the near atoms' lines, with no hole, eV": {"Hf86 4f": -0.01, "Hf63 4f": -0.09, "O143 1s": 0.1, "O194 1s": 0.04, "O188 1s": 0.01, "Se13 3d": -0.17, "O106 1s": -0.11, "Se24 3d": -0.04, "O150 1s": -0.01, "Se10 3d": -0.05, "O122 1s": 0.03, "O175 1s": 0.01, "O162 1s": 0.01, "O186 1s": 0.04, "Se27 3d": -0.03}}], "agreement_of_the_functionals_on_the_changes": {"margin": 0.1, "all methods": {"on_each_atom's_sign": {"agree": 3, "disagree": 0}, "on_each_pair's_order": {"agree": 0, "disagree": 0, "too_close_to_tell": 3}}, "r²SCAN against HSE06": {"on_each_atom's_sign": {"agree": 3, "disagree": 0}, "on_each_pair's_order": {"agree": 0, "disagree": 0, "too_close_to_tell": 3}, "mean_difference": 0.00667, "mean_absolute_difference_as_percent_of_the_mean_size": 4.4, "mean_absolute_difference_in_changes_between_atoms_as_percent_of_their_mean_size": null}, "PBEsol against HSE06": {"on_each_atom's_sign": {"agree": 3, "disagree": 0}, "on_each_pair's_order": {"agree": 0, "disagree": 0, "too_close_to_tell": 3}, "mean_difference": 0.00667, "mean_absolute_difference_as_percent_of_the_mean_size": 4.4, "mean_absolute_difference_in_changes_between_atoms_as_percent_of_their_mean_size": null}}, "median minutes for one hole on 32 CPUs, with each functional starting from the last one's orbitals": {"PBEsol": 7.0, "r²SCAN": 5.9, "HSE06": 38.2}, "run_times": ["single points of the ground state in VASP, in PBEsol, then r²SCAN, then HSE06, 2 runs (209 to 210 atoms): 2,335 to 3,666 s each on 32 vCPUs (AMD EPYC, Intel Xeon).", "single points with a core hole in VASP, in PBEsol, then r²SCAN, then HSE06, 10 runs (209 to 210 atoms): 2,035 to 4,479 s each on 32 vCPUs (AMD EPYC, Intel Xeon)."]}